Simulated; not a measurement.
{"material": "amorphous Ge₃₈Sb₁₁Se₅₁", "family": "infrared chalcogenide glasses", "design": {"base": "Se", "second": "Sb", "second_percent": 11, "third": "Ge", "third_percent": 38, "fourth": null, "fourth_percent": 0}, "nominal_atomic_percent": {"Ge": 38.0, "Sb": 11.0, "Se": 51.0}, "method": "One cell of this glass, which learned potentials quenched from the melt and DFT then relaxed. One cell's values scatter about the glass's. The melts were cooled under a load, which was chosen to bring six trial glasses near their measured densities. So fast a quench leaves more disorder than a real glass has, and the composition may really crystallise or unmix. VASP then calculated the cells in r²SCAN+rVV10 at one k-point, without spin. A cell counts as relaxed if no force is over 0.15 eV/Å. A learned potential proposes how the ions follow a strain or a field, and directions in which it slides are pinned. That can leave one cell's modulus a fifth too high. The moduli are Voigt's averages, an upper bound. Neighbours are counted within 0.4 Å of the sum of their covalent radii but not across four-membered rings, and their means are over the atoms. The mean bond length averages each kind of bond's median. The formation energy is from the elements' crystals and molecules, whose runs had their own cutoff and k-meshes, with no correction. The electrons' responses are plain r²SCAN's. The spectrum is of independent electrons on a finer mesh, with the empty bands raised by HSE06's shift. Tauc's line is fitted where α is 100,000 to 400,000 per cm. The index is at 1550 nm, from that spectrum alone. The index leaves out the defects' absorption, below the Tauc gap or under 0.25 eV in r²SCAN. A nearly gapless cell's index can be a fifth from the others'.", "check_against_measurements": {"summary": "Against measurements on chalcogenide films and glasses, this method's mean error, and its root-mean-square error in a change, were: density 3% low and 4% (32 cases, and 1 with no value); Young's modulus 14% low and 20% (32 cases); index 7% high and 11% (18 cases); dielectric constant κ 4% high and 24% (8 cases, and 2 with no value); Tauc gap 22% low and 29% (27 cases). Over amorphous materials of all sorts, they were 1% high and 2% for 50 bond lengths, and 1% high and 13% for 53 coordination numbers. Between like materials the Tauc gap did no better than predicting no change. There were too few cases to judge dielectric constant κ. No formation energy or thermal conductivity was compared.", "properties": {"density": {"bar": "met", "least_change_taken_as_resolved": "10%"}, "Young's modulus": {"bar": "missed, with an error in a change of 20%, against a bar of 13% and 44% for predicting no change", "least_change_taken_as_resolved": "22%"}, "refractive index": {"bar": "missed, with an error in a change of 11%, against a bar of 3.5% and 22% for predicting no change", "least_change_taken_as_resolved": "13%"}, "mean bond length": {"bar": "missed, with an error in a change of 2.7% among films, against a bar of 2% and 22% for predicting no change", "least_change_taken_as_resolved": "4%"}, "mean coordination number": {"bar": "missed, with an error in a change of 13% (15% among films), against a bar of 10% and 69% for predicting no change", "least_change_taken_as_resolved": "17%"}}, "failed": {"Tauc gap, between like materials": "an error in a change of 29%, against a bar of 9% and 24% for predicting no change"}}, "atoms_in_the_cell": {"Ge": 37, "Sb": 10, "Se": 49}, "density_g_per_cm3": 4.957, "youngs_modulus_gpa": 28.351, "mean_coordination": 3.0, "mean_bond_length_angstrom": 2.568, "formation_energy_ev_per_atom": -0.116, "bulk_modulus_gpa": 20.714, "shear_modulus_gpa": 11.145, "failures": [], "structure_from_the_learned_potential": {"cubic_cell_side_angstrom": 13.793, "positions_angstrom": {"Ge": [[3.79, 4.307, 7.474], [9.067, 2.474, 2.998], [0.546, 7.068, 2.955], [0.672, 4.577, 5.977], [10.385, 12.584, 3.027], [2.875, 7.947, 5.765], [8.796, 6.983, 5.805], [2.366, 1.731, 10.692], [10.651, 2.666, 11.125], [11.224, 12.99, 7.12], [7.167, 12.357, 8.827], [4.21, 13.055, 13.215], [0.958, 13.727, 3.549], [8.736, 2.677, 0.271], [6.184, 2.821, 11.467], [3.951, 5.327, 10.056], [8.929, 7.15, 1.954], [3.13, 5.401, 1.268], [0.287, 2.889, 9.778], [11.082, 4.151, 5.289], [5.694, 12.585, 5.293], [11.259, 1.173, 3.226], [7.02, 9.323, 0.552], [5.435, 8.478, 11.06], [11.466, 7.09, 2.778], [6.425, 7.214, 8.257], [6.188, 1.248, 5.733], [4.978, 6.519, 13.631], [3.375, 3.499, 4.27], [12.146, 5.022, 11.835], [9.743, 12.005, 0.561], [10.335, 12.197, 10.696], [9.394, 12.635, 5.37], [2.192, 13.744, 6.639], [0.592, 7.386, 13.012], [12.291, 11.142, 9.618], [5.442, 1.555, 1.635]], "Sb": [[8.249, 10.509, 10.764], [13.213, 11.036, 1.037], [3.545, 10.518, 3.5], [13.029, 7.823, 6.89], [7.306, 11.701, 13.193], [6.567, 7.777, 4.413], [10.573, 8.515, 11.82], [5.76, 2.378, 8.144], [1.188, 11.801, 11.822], [4.136, 0.236, 9.156]], "Se": [[5.856, 2.822, 3.915], [9.377, 13.623, 8.908], [5.725, 5.85, 6.463], [8.689, 1.529, 11.815], [11.887, 6.741, 13.453], [0.694, 8.983, 5.001], [11.233, 13.115, 12.753], [1.321, 2.773, 7.592], [10.813, 8.042, 5.028], [8.026, 0.631, 1.637], [0.216, 5.253, 10.377], [3.668, 11.173, 11.593], [0.538, 12.419, 9.386], [8.684, 7.888, 8.023], [5.622, 0.332, 11.396], [8.206, 7.423, 13.388], [12.296, 5.122, 7.111], [13.024, 9.238, 10.83], [11.724, 4.684, 3.103], [5.675, 11.946, 2.995], [12.199, 2.931, 12.925], [6.389, 5.987, 10.328], [11.964, 1.81, 9.331], [2.957, 0.942, 4.462], [1.992, 12.162, 2.052], [0.192, 12.764, 5.555], [1.649, 6.478, 7.374], [8.832, 4.573, 5.898], [4.734, 8.815, 0.86], [3.015, 6.558, 3.503], [1.027, 8.917, 1.235], [0.812, 5.39, 0.694], [3.659, 11.537, 6.058], [3.31, 7.195, 11.601], [4.984, 9.027, 8.66], [6.339, 3.426, 0.157], [3.007, 3.08, 1.854], [10.837, 9.711, 0.38], [13.377, 1.124, 2.035], [6.933, 5.913, 2.672], [3.556, 3.578, 11.773], [8.175, 9.394, 2.723], [1.907, 0.502, 12.728], [7.513, 11.315, 6.347], [11.951, 1.928, 5.465], [11.397, 10.519, 7.551], [8.589, 1.166, 5.467], [10.097, 4.944, 10.66], [12.125, 10.935, 3.378]]}}, "structure_relaxed_by_dft": {"cubic_cell_side_angstrom": 13.758, "positions_angstrom": {"Ge": [[3.74, 3.942, 7.428], [9.116, 2.526, 2.931], [0.487, 7.036, 2.803], [0.87, 4.641, 6.123], [10.519, 12.587, 2.933], [2.855, 7.935, 5.789], [8.824, 6.988, 5.861], [2.324, 1.536, 10.494], [10.53, 2.671, 10.935], [11.141, 13.045, 7.098], [7.093, 12.143, 8.713], [4.172, 12.851, 13.198], [1.062, 13.645, 3.569], [8.712, 2.763, 0.122], [5.876, 2.833, 11.443], [3.569, 5.288, 9.92], [8.802, 7.005, 2.094], [3.129, 5.355, 1.22], [0.127, 2.876, 9.986], [11.162, 4.179, 5.282], [5.719, 12.616, 5.162], [11.35, 1.248, 3.153], [7.042, 9.37, 0.76], [5.294, 8.469, 11.034], [11.393, 7.121, 2.788], [6.315, 7.154, 8.26], [6.278, 1.273, 5.776], [4.844, 6.582, 13.553], [3.333, 3.511, 4.355], [12.019, 5.069, 11.837], [9.944, 11.928, 0.493], [10.248, 12.173, 10.579], [9.441, 12.629, 5.239], [2.379, 13.653, 6.668], [0.5, 7.333, 12.845], [12.175, 11.066, 9.502], [5.359, 1.709, 1.686]], "Sb": [[8.259, 10.439, 10.917], [13.396, 11.067, 1.097], [3.773, 10.288, 3.332], [13.036, 7.819, 7.07], [7.429, 11.733, 13.337], [6.523, 7.837, 4.629], [10.342, 8.433, 11.881], [5.78, 2.401, 8.259], [1.163, 11.691, 11.741], [4.421, 0.02, 9.143]], "Se": [[5.825, 2.917, 4.016], [9.218, 13.547, 8.798], [5.699, 5.837, 6.416], [8.603, 1.561, 11.676], [11.774, 6.638, 13.574], [0.633, 8.837, 5.062], [11.264, 13.109, 12.564], [1.368, 2.776, 7.715], [10.829, 8.052, 5.108], [8.117, 0.741, 1.533], [0.126, 5.485, 10.454], [3.659, 11.129, 11.398], [0.453, 12.36, 9.328], [8.598, 7.832, 8.096], [5.653, 0.294, 11.521], [8.105, 7.424, 13.502], [12.354, 5.128, 7.146], [12.752, 9.108, 10.667], [11.859, 4.724, 3.118], [5.752, 11.856, 2.858], [12.157, 2.869, 12.717], [6.118, 5.916, 10.287], [11.741, 1.874, 9.085], [3.048, 0.927, 4.46], [2.134, 12.088, 2.055], [0.28, 12.78, 5.615], [1.713, 6.613, 7.607], [8.876, 4.573, 5.832], [4.675, 9.01, 0.844], [2.927, 6.518, 3.443], [1.122, 8.91, 1.146], [0.816, 5.376, 0.675], [3.759, 11.497, 5.994], [3.173, 7.291, 11.794], [4.908, 9.021, 8.618], [6.29, 3.517, 0.16], [3.067, 3.03, 1.737], [10.94, 9.688, 0.431], [13.455, 0.995, 1.964], [6.614, 6.049, 2.791], [3.371, 3.477, 11.708], [8.253, 9.329, 2.856], [1.898, 0.315, 12.689], [7.554, 11.326, 6.213], [12.105, 1.97, 5.387], [11.38, 10.544, 7.368], [8.673, 1.216, 5.291], [9.961, 5.004, 10.655], [12.239, 10.945, 3.406]]}}, "run_times": ["melt and quench on a learned NEP in LAMMPS, and an anneal on PET-MAD-S 1.6, 6 runs (96 to 104 atoms): 1,081 to 1,480 s each on 4 vCPUs (AMD EPYC).", "r²SCAN+rVV10 relaxation in VASP, 6 runs (96 to 104 atoms): 306 to 1,701 s each on 16 vCPUs (AMD EPYC).", "r²SCAN response to a field in VASP, 3 runs (96 to 101 atoms): 2,697 to 3,590 s each on 16 vCPUs (AMD EPYC).", "r²SCAN+rVV10 force constants in VASP, 3 runs (96 to 101 atoms): 437 to 1,092 s each on 16 vCPUs (AMD EPYC, Intel Xeon).", "r²SCAN+rVV10 elastic constants in VASP, 5 runs (96 to 104 atoms): 663 to 1,165 s each on 16 vCPUs (AMD EPYC, Intel Xeon).", "HSE06 levels in VASP, 4 runs (96 to 104 atoms): 120 to 319 s each on 16 vCPUs (AMD EPYC).", "r²SCAN optical spectrum in VASP, 4 runs (96 to 104 atoms): 382 to 696 s each on 16 vCPUs (AMD EPYC, Intel Xeon).", "r²SCAN response to a field in VASP, with no result: 108 s on 16 vCPUs (AMD EPYC).", "r²SCAN+rVV10 elastic constants in VASP, with no result: 1,549 s on 16 vCPUs (AMD EPYC)."]}